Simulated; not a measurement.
{"formula": "CaSiAs2", "space_group": "I-42d", "property": "relaxed structure and formation energy", "method": {"name": "r²SCAN", "program": "dft", "known_error": "On compounds other than oxides and halides in our tests, it missed measured formation enthalpies by 0.06 eV per atom and volumes by 1.6% on average. Its competing phases and elements may have used any of our builds. Put on one zero, their energies agreed within 0.13 meV per atom in nine of ten, but about one magnetic run in fifty ended in another state."}, "notes": ["A learned potential took the relaxation's first steps, and DFT finished it. No distortion of lower symmetry was looked for, except any that an order of spins or orbitals brings, so the crystal may be unstable against one.", "The hull is built from a list of measured and predicted phases of these elements, in the same method. Most of those were relaxed by a learned potential and then loosely by DFT, which in a few left the potential's cell as it was.", "The formation energy is relative to fcc Ca, diamond Si and black As (not its usual form).", "Our list of phases has no other structure of this formula, so none was compared.", "The gap in r²SCAN is typically 20 to 30% too narrow, by our tests."], "caution": "Some of these results are doubtful; see the notes after them.", "structure": {"cell": {"a": 6.816, "c": 8.319}, "sites": [["Ca", "4a", 0, 0, 0], ["Si", "4b", 0, 0, 0.5], ["As", "8d", 0.322, 0.25, 0.125]], "relaxed_in": "r²SCAN", "before_relaxation": {"source": "a calculated one from the Alexandria database", "space_group": "I-42d", "cell": {"a": 6.884, "c": 8.312}, "sites": [["Ca", "4a", 0, 0, 0], ["Si", "4b", 0, 0, 0.5], ["As", "8d", 0.3208, 0.25, 0.125]]}}, "values": {"formation_energy_eV_per_atom": -0.696, "energy_above_hull_meV_per_atom": 73, "cohesive_energy_eV_per_atom": 3.82, "band_gap_eV": 1.25, "gap_is_direct": false, "least_direct_gap_eV": 1.8, "density_g_per_cm3": 3.75, "volume_Å3_per_atom": 24.16, "magnetic_order": "none", "dimensions_of_bonding": 3, "is_polar": false, "nearest_neighbours_Å": {"Si–As": 2.34, "Ca–As": 2.97}, "neighbours": {"Ca": "8 As (4 at 2.97 and 4 at 3.76 Å)", "Si": "4 As at 2.34 Å [SiAs₄ tetrahedron, angles 101 to 127°]", "As": "2 Si at 2.34 Å (117° apart) and 4 Ca (2 at 2.97 and 2 at 3.76 Å)"}, "shortest_distances_of_other_pairs_Å": {"Ca–Ca": 3.99, "Ca–Si": 3.99, "Si–Si": 3.99}, "lowest_mixture_of_other_formulas": [{"formula": "Ca3Si2As4", "space_group": "P2_1/c", "share_of_atoms": 0.75, "formation_energy_eV_per_atom": -0.988, "structure_is_from": "the Materials Project"}, {"formula": "SiAs2", "space_group": "Pbam", "share_of_atoms": 0.25, "formation_energy_eV_per_atom": -0.113, "structure_is_from": "the Materials Project"}], "energy_above_that_mixture_meV_per_atom": 73}, "notes_on_the_results": {"notes": ["In a separate calculation of its elastic constants at 0 K, a strain lowered the structure's energy, so it came out mechanically unstable. These values are for it undistorted.", "Through its 8 As, Ca shares faces with 4 Ca, edges with 6 Si, and corners with 12 Ca and 4 Si. Through its 4 As, Si shares edges with 6 Ca, and corners with 4 Ca and 4 Si (Si–As–Si 117°).", "The relaxed crystal is itself among the listed phases, one built by analogy with a form of MgSiAs₂.", "No moments survive from a start with parallel spins.", "The band gap is indirect, from Γ to a point near k = (0.67, 0, 0). The least direct gap lies at Γ. Here k is in the reciprocal axes of the conventional cell."]}, "run_times": {"relaxation_and_ground_state": ["The learned potential PET-MAD, first guess at the structure, which DFT may not use (8 atoms): 11 s on 4 vCPUs (AMD EPYC).", "r²SCAN single point, 2 runs (8 atoms): 11 s (75 k-points, spin-polarised) and 11 s (192 k-points) on 4 vCPUs (AMD EPYC).", "r²SCAN relaxation (8 atoms, 75 k-points, 4 steps): 14 s on 4 vCPUs (AMD EPYC).", "r²SCAN single point with band energies, 3 runs (8 atoms, 75 k-points): from 11 s (bands at 25 k-points) to 18 s (bands at 31 k-points) on 4 vCPUs (AMD EPYC), summing to 47 s.", "Together these used 6.3 vCPU-minutes."]}}